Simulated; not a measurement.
{"formula": "NaTbSi2O6", "space_group": "P2_1/c", "property": "electric field gradients and quadrupole couplings", "method": {"name": "r²SCAN", "program": "our DFT code", "known_error": "In our tests on 74 crystals, 83 quadrupole couplings of various elements lay typically 10% from the measured ones, and within 25% four times in five, though small ones can be far off."}, "notes": ["The gradients are for atoms at rest. Vzz is the tensor's principal value of largest size. A coupling is the size of eQVzz/h, for the isotope's tabulated quadrupole moment Q (Stone, IAEA, INDC(NDS)-0833, 2021). A site's number counts its element's sites in the structure's order.", "Any hyperfine field from the 4f moments of Tb is left out.", "The remaining notes are on the crystal's structure and ground state.", "Tb is calculated as trivalent, with its 4f electrons held in the core, so their moment and levels are left out. Its PAW file is pslibrary's, regenerated with an added f projector that was set by agreement with VASP.", "Tb's filled 4f level can really lie above the anions' bands, and narrow the gap greatly.", "The gap in r²SCAN is usually too narrow, unless a real 4f level lies inside it."], "caution": "Some of these results are doubtful; see the notes after them.", "structure": {"cell": {"a": 5.42, "b": 13.767, "c": 7.614, "beta": 109.69}, "sites": [["Na", "4e", 0.1357, 0.2287, 0.0521], ["Tb", "4e", 0.0189, 0.5073, 0.7523], ["Si", "4e", 0.4187, 0.6374, 0.0669], ["Si", "4e", 0.4286, 0.6412, 0.6429], ["O", "4e", 0.2015, 0.5615, 0.0802], ["O", "4e", 0.2121, 0.5673, 0.5157], ["O", "4e", 0.268, 0.136, 0.8337], ["O", "4e", 0.2856, 0.1239, 0.3027], ["O", "4e", 0.3147, 0.7482, 0.0813], ["O", "4e", 0.3868, 0.6229, 0.8451]], "relaxed_in": "r²SCAN", "starting_structure": "a calculated one from the Materials Project"}, "values": {"sites": {"Na": {"Vzz_1e21_V_per_m2": 1.18, "asymmetry": 0.45, "Vzz_axis": "at 75° to its shortest bond (to O)", "isotope": "23Na", "quadrupole_coupling_size_MHz": 2.96, "highest_NQR_line_MHz": 1.53}, "Tb": {"Vzz_1e21_V_per_m2": null}, "Si1": {"Vzz_1e21_V_per_m2": -4.24, "asymmetry": 0.71}, "Si2": {"Vzz_1e21_V_per_m2": -4.66, "asymmetry": 0.47}, "O1": {"Vzz_1e21_V_per_m2": 3.86, "asymmetry": 0.23, "isotope": "17O", "quadrupole_coupling_size_MHz": 2.39, "highest_NQR_line_MHz": 0.709}, "O2": {"Vzz_1e21_V_per_m2": 4.61, "asymmetry": 0.25, "isotope": "17O", "quadrupole_coupling_size_MHz": 2.85, "highest_NQR_line_MHz": 0.846}, "O3": {"Vzz_1e21_V_per_m2": 4.57, "asymmetry": 0.12, "isotope": "17O", "quadrupole_coupling_size_MHz": 2.83, "highest_NQR_line_MHz": 0.847}, "O4": {"Vzz_1e21_V_per_m2": 4.01, "asymmetry": 0.08, "isotope": "17O", "quadrupole_coupling_size_MHz": 2.49, "highest_NQR_line_MHz": 0.745}, "O5": {"Vzz_1e21_V_per_m2": 7.87, "asymmetry": 0.2, "isotope": "17O", "quadrupole_coupling_size_MHz": 4.87, "highest_NQR_line_MHz": 1.45}, "O6": {"Vzz_1e21_V_per_m2": 7.73, "asymmetry": 0.41, "isotope": "17O", "quadrupole_coupling_size_MHz": 4.78, "highest_NQR_line_MHz": 1.39}}}, "ground_state": {"method": "r²SCAN", "program": "our DFT code", "energy_above_hull_meV_per_atom": 0, "magnetic_order_without_4f_moments": "none"}, "notes_on_the_results": {"notes": ["In 10²¹ V/m², Vzz comes out as +6.11 (asymmetry 0.98) at Tb. That isn't given as a value, since the 4f electrons are frozen as a round shell, which leaves out their own gradient.", "Where the asymmetry is near 1, Vzz's sign and axis say little."]}, "run_times": {"this_property": ["Our DFT code, r²SCAN single point with electric field gradients (40 atoms, 80 k-points): 22 s on 16 vCPUs (AMD EPYC)."]}}